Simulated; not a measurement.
{"formula": "SrEuAuSb", "space_group": "F-43m", "property": "Mössbauer parameters", "of": {"nucleus": "121Sb"}, "method": {"name": "r²SCAN+rVV10", "program": "dft", "known_error": "In our tests its isomer shifts missed 16 measured ones by 0.5 mm/s on average, and its quadrupole couplings missed 83 measured ones of various elements, three of them Sb's, by 10% in the median."}, "notes": ["The parameters are for atoms at rest. Velocities are for the γ ray of 37.13 keV.", "The hyperfine field rests on the calculated magnetic order, leaves out its orbital and dipolar parts, and isn't given as a value. At Sb in Pd₂MnSb it was 15% too large (Phys. Rev. C 13, OSTI 7362589).", "The isomer shift is against InSb, from the density at the nucleus by a straight line that is fitted to the measured shifts of 16 sites. In our tests that line put InSb itself at +0.47 mm/s, and not at zero. How well it ranks similar crystals hasn't been tested.", "The values leave out spin–orbit coupling.", "The remaining notes are on the crystal's structure and ground state.", "r²SCAN can make the volume of a compound of divalent Eu 5% too small.", "r²SCAN puts europium's filled 4f states too high, so the real gap may be much wider than r²SCAN's.", "The ground state's two gaps alone don't show whether spin–orbit coupling has inverted the bands.", "r²SCAN+rVV10 can choose the wrong magnetic order, or give one to a crystal that really has none."], "structure": {"cell": {"a": 7.739}, "sites": [["Sr", "4a", 0, 0, 0], ["Eu", "4b", 0.5, 0.5, 0.5], ["Au", "4c", 0.25, 0.25, 0.25], ["Sb", "4d", 0.75, 0.75, 0.75]], "relaxed_in": "r²SCAN+rVV10", "starting_structure": "a calculated one from the Alexandria database"}, "values": {"sites": {"Sb": {"isomer_shift_mm_per_s": 0.87, "quadrupole_coupling_mm_per_s": 0, "contact_hyperfine_field_T": null}}}, "ground_state": {"method": "r²SCAN+rVV10", "program": "dft", "energy_above_hull_meV_per_atom": 41, "magnetic_order": "ferromagnetic"}, "notes_on_the_results": {"notes": ["At Sb the calculation gives a contact hyperfine field of −7.5 T, counted as positive along the crystal's net spin moment.", "By Löwdin's projections, Sb's valence shell holds 1.47 s and 3.85 p electrons. These counts move charge from anions to cations, so they compare only between sites with like neighbours, and to about 0.03 electron. In a few test crystals an s electron was worth about −19 mm/s of shift, and a p electron +1."]}, "run_times": {"this_property": ["r²SCAN+rVV10 single point with electric field gradients (4 atoms, 432 k-points, spin-polarised): 37 s on 4 vCPUs (Intel Xeon).", "r²SCAN+rVV10 single point (4 atoms, 432 k-points, spin-polarised): 25 s on 4 vCPUs (Intel Xeon).", "Together these used 4.1 vCPU-minutes."]}}